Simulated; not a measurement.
{"fragment": "SiH2Cl", "formula": "SiH2Cl", "covered_by": "PF3*, 7 in the cell, or 4.4 a nm²", "face": "MnP-type RhSi(011)", "about": "Part of a network of reactions for the thermal atomic layer deposition of RhSi on itself. The slab was cut from the crystal at rev-vdW-DF2's lattice (a = 5.570, b = 3.107, c = 6.393 Å), and is 7.0 Å thick, with its lowest 50% of atoms held and Si outermost. In rev-vdW-DF2 it had the lowest surface energy of 38 endings of 9 low-index faces that aren't polar, each in its smallest cell, at chemical potentials midway between those of the film's equilibria with its two neighbouring solids. In rev-vdW-DF2's tests of this slab with Cl, CO and an adatom, a finer k-mesh than the energies' moved an energy of adsorption by up to 0.02 eV (1.2%), and more held layers by 0.05 eV (3.8%), where the percentages are of those energies' mean size. The film is taken to be this form of the crystal, though it may grow in another, or be amorphous.", "method": "Plane-wave PAW DFT in our DFT code. rev-vdW-DF2 made the structures and vibrations, from starts that learned potentials proposed, and r²SCAN+rVV10, optB88-vdW and RPBE are single points on those structures. optB88-vdW is close kin to rev-vdW-DF2, so their agreement shows little. RPBE has no dispersion, so it binds large fragments too weakly, to the slab and to each other. A star marks what is adsorbed. Energies are electronic, with no zero-point energy unless they say so. PET-MAD ran with D3 dispersion. The slab is Rh48Si48, with its lowest 48 atoms held, in a cell of 1.58 nm² by 22.5 Å, with a dipole correction. Its k-mesh is 2×2 shifted for structures and 2×2 shifted for energies, which are extrapolated from a Gaussian smearing of 0.2 eV. Each energy had a search for lower electronic states. rev-vdW-DF2's also tested for a magnet, and the other methods have spin only where it found one. In a bond or a structure the slab's atoms are marked (s) and the layer's (l), and z is from the slab's highest atom under the layer alone. Atoms count as bonded within 1.22 times the sum of their covalent radii plus 0.1 Å, and hollows of different stacking aren't told apart. Wavenumbers are with the slab held still, so by the reduced mass the stretch of a bond to one of its atoms is too low, by up to about half where that atom is much the lighter. The layer is held still too, so the stretch of a heavy atom's bond to one of its light atoms can be several times too low. The layer's copies are spectators, and whatever the equation names is added to them. Every structure has that same count, which stay whole on the slab but are arranged anew, and its energy is taken against the layer alone, as its own search arranged it, which needn't be the lowest way. What is added can squeeze the spectators into the rest of a small cell, which can cost more than on a wide face at this coverage. Only a metal atom that is added, bare or in a complex, may bond to spectators, and not if one of its ligands is their like. Any other bond to one counts as another species, and so as another step. Whether such a layer would form, or last at a process's temperature, isn't tested here.", "the_layer_alone_in_rev-vdW-DF2": {"copies_by_their_bonds": {"P to 1 Rh": 7}}, "known_errors": ["Against 9 binding energies of H, O and small molecules on Ru, Rh and Ir, derived from measurements, the mean absolute error was 0.33 eV (29% of the mean size) in rev-vdW-DF2, 0.49 (43%) in r²SCAN+rVV10, 0.33 (29%) in optB88-vdW and 0.29 (25%) in RPBE. In rev-vdW-DF2, all of them were too strong. RPBE's error is mostly that of NH₃ and two alkanes, which it binds too weakly or not at all. In rev-vdW-DF2, 7 differences between them of over 0.2 eV (0.61 on average) were 25% off, and 100% had the right sign. So rev-vdW-DF2 missed our pass mark (0.2 eV and 25%, with differences under 50% off and 85% right in sign). Trends between faces are barely tested. No measured case had a halogen, a precursor or a large ligand, or was on Mo or a compound.", "That check is of clean faces. Among spectators only two values were checked, water's binding among O on Ru and CO's barrier to burning among O on Rh (with 0.44 of a layer, against the measured 0.5), and the mean absolute error was 0.18 eV (20% of the mean size) in rev-vdW-DF2, 0.33 (37%) in r²SCAN+rVV10, 0.18 (21%) in optB88-vdW and 0.27 (30%) in RPBE. These are too few for a pass.", "A lower arrangement may exist. A fragment that is no step's reactant has seldom had such a start.", "Of 161 random states and tops on covered faces, a search twice as long from another seed found one lower by over 0.1 eV for 29 (18%), by 1.12 eV at most, and only a higher one for 25. It found one for 1 of the 2 that had none.", "In 14 random cases with no spin in the narrower cells, VASP's r²SCAN+rVV10 gave the saddles' heights over their two ends within 0.008 eV of this program's on average (1.0% of their mean size), and 0.04 eV at worst."], "search": "The learned potential PET-MAD relaxed 64 starts, and then 32 changes to the lowest. Some were set aside, as a spectator broke up (11 starts); it bonded to a spectator (1 start). Another learned potential relaxed the lowest again. DFT relaxed 5 of the proposed structures.", "reaction": "SiH4(g) + HCl(g) → SiH2Cl* + 1.5 H2(g)", "its_energy_eV": {"covered": {"rev-vdW-DF2": -1.28, "r²SCAN+rVV10": -1.49, "optB88-vdW": -1.29, "RPBE": 0.11, "range": "1.60 eV, 153% of their mean size (0.21 eV without RPBE)", "signs": "differ, but only by RPBE's"}, "clean": {"rev-vdW-DF2": -2.17, "r²SCAN+rVV10": -2.31, "optB88-vdW": -2.09, "RPBE": -1.35}}, "rise_from_the_clean_face_eV": {"rev-vdW-DF2": 0.89, "r²SCAN+rVV10": 0.82, "optB88-vdW": 0.8, "RPBE": 1.45, "range": "0.65 eV, 66% of their mean size (0.09 eV without RPBE)", "signs": "agree"}, "in_rev-vdW-DF2": {"bonded": "Si to 1 Rh; Cl to 1 Si", "bonded_on_the_clean_face": "Si to 2 Rh; H to 1 Rh; Cl to 1 Si", "bonds_to_the_slab_Å": {"Si1–Rh(s)": [2.32], "Cl4–Si(s)": [2.38]}, "own_bonds_Å": {"Si1–H2": 1.49, "Si1–H3": 1.48, "Si1–Cl4": 2.24}, "bader_charge_e": 0.11, "bader_charges_e": {"Si1": 2.04, "H2": -0.63, "H3": -0.62, "Cl4": -0.68}, "work_function_eV": {"the_layer_alone": 5.37, "with_it": 5.29}, "wavenumbers_cm-1": "105 135 143 164 311 358 465 676 793 921 2175 2211", "to_the_nearest_spectators_Å": ["Cl4–F(l) 2.79", "Cl4–F(l) 2.99", "Si1–F(l) 3.08"], "structure_Å": "Si1 0.00 0.00 1.67; H2 0.46 -1.29 2.26; H3 0.51 1.10 2.52; Cl4 -2.07 0.08 2.52; Rh(s) -0.43 0.35 -0.58; Si(s) -2.67 0.16 0.22; F(l) -4.79 -0.19 3.06; F(l) -3.84 2.49 2.77; F(l) 2.87 0.50 2.67"}, "doubts": ["Some of these results are doubtful; see the notes after them."], "notes_on_the_results": {"doubts": ["In rev-vdW-DF2 1 of 5 starts of SiH2Cl* on the clean face didn't stay as they were. The lowest of those became SiH2* + Cl*, 0.11 eV below the given state, which may be short-lived."]}, "run_times": ["a search for a fragment's layers with the learned potential PET-MAD (144 atoms): 4,945 s on 16 vCPUs (AMD EPYC).", "anneals by molecular dynamics, and relaxations with a learned potential, and not DFT (124 atoms): 67 s on one shared H100.", "relaxations with a learned potential, and not DFT, 2 runs (124 to 128 atoms): 1 to 3 s each on one shared H100.", "rev-vdW-DF2 relaxation of a slab in our DFT code, 10 runs (124 to 128 atoms): 102 to 466 s each on 16 vCPUs (AMD EPYC, Intel Xeon).", "rev-vdW-DF2 single point on a slab in our DFT code, with a search for lower electronic states, 4 runs (124 to 128 atoms): 65 to 423 s each on 16 vCPUs (AMD EPYC, Intel Xeon).", "a search for a fragment's poses with the learned potential PET-MAD (100 atoms): 187 s on 16 vCPUs (AMD EPYC).", "a search for a fragment's poses among spectators with the learned potential PET-MAD (128 atoms): 492 s on 16 vCPUs (AMD EPYC).", "r²SCAN+rVV10 single point on a slab in our DFT code, with a search for lower electronic states, 2 runs (124 to 128 atoms): 131 to 256 s each on 16 vCPUs (AMD EPYC, Intel Xeon).", "optB88-vdW single point on a slab in our DFT code, with a search for lower electronic states, 2 runs (124 to 128 atoms): 32 to 38 s each on 16 vCPUs (AMD EPYC).", "RPBE single point on a slab in our DFT code, with a search for lower electronic states, 2 runs (124 to 128 atoms): 29 to 31 s each on 16 vCPUs (AMD EPYC).", "rev-vdW-DF2 force constants of an adsorbate by finite differences in our DFT code (128 atoms): 761 s on 16 vCPUs (Intel Xeon)."]}